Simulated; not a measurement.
{"subject": "Segregation of In to the coincidence interface of Cu(111) with C-terminated 3C-SiC(-1-1-1)", "series": ["Guests at the coincidence interface of Cu(111) with C-terminated 3C-SiC(-1-1-1), in which the guest changes", "In at the interfaces of Cu (fcc), in which the other material or the faces that meet changes"], "method": "Plane-wave PAW r²SCAN, at a cutoff of 450 eV, with no spin–orbit coupling, zero-point energy or entropy. The periodic cell has 163 sites and one guest for every 0.72 nm² of the interface, 9.1 Å from its images. Its size is fixed, and its second interface, whose atoms are held, is 14.4 Å away across the Cu. The learned potential PET-MAD proposed forms at the interface from 25 starts. r²SCAN relaxed 6 of those forms, mostly the likeliest to be lowest. The perfect crystal, in a cell of 108 sites, was searched likewise. The starts had the guest both on sites and in holes, and an atom that it replaces goes to the perfect crystal. A guest beside a vacancy wasn't tried, and a large one may lie lower there. Nor was it tried on the sites of the SiC or inside that, where it may lie lower. Relaxations ran to 0.015 eV/Å, looser than the program's default, on 6 k-points with a Gaussian smearing of 0.25 eV. Each energy is a single point on 34 k-points, at a smearing of 0.15 eV, with a search for lower electronic states, extrapolated to no smearing. In those the program solves a few k-points and interpolates to the rest, which isn't its default, and the search's trials take a coarser mesh. The other cells' meshes are about as dense. The other methods are such single points on r²SCAN's lowest structures, scaled to their own volume of Cu: PBEsol (390 eV, lengths × 0.9964) and RPBE (390 eV, lengths × 1.0269). Neighbours are an element's atoms up to 1.25 times as far as its nearest. A segregation energy is a form's energy less that of the guest's lowest form in the perfect crystal, so a negative one means that the interface binds it. Whether the guest would dissolve or precipitate isn't tested.", "known_errors": "In our tests on 6 cases at interfaces, twice the area moved the lowest segregation energy by 0.04 eV on average (8% of the mean size, and at most 0.11 eV), and the change in the work of separation by 0.07 eV on average (8% of the mean size, and at most 0.18 eV). Harder searches on other potentials found a form over 0.05 eV lower, in the bulk or at the interface, in none of 20 random cases, and on the faces in 4 of 20. None of those tests had a compound wire or SiO2. ", "lab_check": "Too few measurements could be compared to pass or fail our segregation energies at interfaces. Against the only one, a loosely measured enthalpy at Al's interface with Al₂O₃, r²SCAN bound the guest too weakly, by 57% of the measured size.", "clean_interface": {"method": "r²SCAN", "surface_cells_of_wire_and_partner": [13, 9], "angle_between_their_shortest_lattice_vectors_deg": 13.9, "wire_strain_percent": 0, "partner_principal_strains_percent": [-1.4, -1.4], "wire_thickness_A": 14.4, "partner_thickness_A": 10.3, "wire_atoms_in_a_full_layer": 13, "wire_atoms_added_at_the_interface": 0, "wires_outer_layers": [{"atoms": 13, "spacing_from_the_partners_first_layer_A": 1.86}], "pairs_across_the_interface": {"Cu-C": {"shortest_A": 1.98, "within_2.5_A": {"pairs_per_nm2": 26.4, "mean_A": 2.25}}, "Cu-Si": {"shortest_A": 2.51, "within_2.92_A": {"pairs_per_nm2": 16.7, "mean_A": 2.69}}}, "work_of_separation_J_m2": 3.07, "work_of_parting_one_layer_within_the_wire_J_m2": 3.39, "found_by": "learned potentials' searches over translations and the number of the wire's atoms, with the lowest forms relaxed in r²SCAN. The orientation and termination were chosen, and the interface was kept sharp."}, "in_the_perfect_crystal": [{"form": "in place of Cu", "r²SCAN": {"site_without_the_guest": {"neighbours": "12 Cu at a mean 2.53 Å", "Voronoi_volume_A3": 11.4}, "guest_to_neighbours_A": {"Cu": [2.61, 2.62, 2.62, 2.62, 2.62, 2.62, 2.62, 2.62, 2.62, 2.62, 2.62, 2.62]}, "guest_Voronoi_volume_A3": 12.6, "largest_move_of_the_host_A": 0.09, "guest_Bader_charge_e": 0.42, "guest_Hirshfeld_moment_muB": 0.0}, "PBEsol": {"guest_Hirshfeld_moment_muB": 0.0}, "RPBE": {"guest_Hirshfeld_moment_muB": 0.0}}], "at_the_interface": [{"form": "in place of Cu, 1.0 Å from the plane (the tightest site)", "such_places_per_nm2": 1.39, "r²SCAN": {"site_without_the_guest": {"neighbours": "1 C at a mean 1.98 Å and 9 Cu at a mean 2.53 Å", "Voronoi_volume_A3": 11.2}, "guest_to_neighbours_A": {"C": [2.15], "Cu": [2.58, 2.58, 2.58, 2.63, 2.63, 2.63, 2.64, 2.64, 2.64]}, "guest_Voronoi_volume_A3": 12.7, "largest_move_of_the_host_A": 0.14, "guest_Bader_charge_e": 0.61, "guest_Hirshfeld_moment_muB": 0.0, "segregation_energy_eV": -0.12}, "PBEsol": {"guest_Hirshfeld_moment_muB": 0.0}, "RPBE": {"guest_Hirshfeld_moment_muB": 0.0}}, {"form": "in place of Cu, 3.0 Å from the plane", "such_places_per_nm2": 4.17, "r²SCAN": {"site_without_the_guest": {"neighbours": "12 Cu at a mean 2.54 Å", "Voronoi_volume_A3": 11.5}, "guest_to_neighbours_A": {"Cu": [2.58, 2.6, 2.6, 2.6, 2.61, 2.61, 2.64, 2.64, 2.64, 2.65, 2.65, 2.66]}, "guest_Voronoi_volume_A3": 12.8, "largest_move_of_the_host_A": 0.15, "guest_Bader_charge_e": 0.43, "guest_Hirshfeld_moment_muB": 0.0, "segregation_energy_eV": -0.08}}, {"form": "in place of Cu, 3.0 Å from the plane (the roomiest site)", "such_places_per_nm2": 4.17, "r²SCAN": {"site_without_the_guest": {"neighbours": "12 Cu at a mean 2.53 Å", "Voronoi_volume_A3": 11.5}, "guest_to_neighbours_A": {"Cu": [2.57, 2.58, 2.6, 2.6, 2.6, 2.61, 2.62, 2.64, 2.64, 2.65, 2.66, 2.67]}, "guest_Voronoi_volume_A3": 12.7, "largest_move_of_the_host_A": 0.18, "guest_Bader_charge_e": 0.43, "guest_Hirshfeld_moment_muB": 0.0, "segregation_energy_eV": -0.04}}, {"form": "in place of Cu, 0.9 Å from the plane", "such_places_per_nm2": 4.17, "r²SCAN": {"site_without_the_guest": {"neighbours": "2 C at a mean 2.37 Å, 9 Cu at a mean 2.54 Å and 3 Si at a mean 3.01 Å", "Voronoi_volume_A3": 11.4}, "guest_to_neighbours_A": {"C": [2.41, 2.52, 2.81], "Cu": [2.51, 2.57, 2.58, 2.62, 2.63, 2.63, 2.64, 2.66, 2.7], "Si": [2.89, 3.12, 3.2]}, "guest_Voronoi_volume_A3": 12.4, "largest_move_of_the_host_A": 0.2, "guest_Bader_charge_e": 0.8, "guest_Hirshfeld_moment_muB": 0.0, "segregation_energy_eV": 0.02}}, {"form": "in place of Cu, 1.0 Å from the plane", "such_places_per_nm2": 4.17, "r²SCAN": {"site_without_the_guest": {"neighbours": "1 C at a mean 2.04 Å, 9 Cu at a mean 2.53 Å and 2 Si at a mean 2.98 Å", "Voronoi_volume_A3": 11.3}, "guest_to_neighbours_A": {"C": [2.17], "Cu": [2.55, 2.57, 2.59, 2.62, 2.63, 2.63, 2.63, 2.64, 2.64], "Si": [2.92, 3.28, 3.34]}, "guest_Voronoi_volume_A3": 12.6, "largest_move_of_the_host_A": 0.37, "guest_Bader_charge_e": 0.64, "guest_Hirshfeld_moment_muB": 0.0, "segregation_energy_eV": 0.03}}, {"form": "in place of Cu, 1.0 Å from the plane", "such_places_per_nm2": 4.17, "r²SCAN": {"site_without_the_guest": {"neighbours": "1 C at a mean 2.04 Å and 9 Cu at a mean 2.53 Å", "Voronoi_volume_A3": 11.3}, "guest_to_neighbours_A": {"C": [2.18], "Cu": [2.54, 2.59, 2.6, 2.6, 2.6, 2.61, 2.63, 2.65, 2.66], "Si": [2.99, 3.09, 3.5]}, "guest_Voronoi_volume_A3": 12.6, "largest_move_of_the_host_A": 0.27, "guest_Bader_charge_e": 0.65, "guest_Hirshfeld_moment_muB": 0.0, "segregation_energy_eV": 0.03}}], "lowest_form": {"segregation_energy_eV": {"r²SCAN": -0.12, "PBEsol": -0.07, "RPBE": -0.17}, "agreement": "The methods agree on the sign. In r²SCAN, PBEsol and RPBE the interface binds the guest. They span 0.10 eV, or 59% of the largest."}, "cohesion": {"method": "The cell is parted between its two materials by 13 Å of vacuum, with a dipole correction, and relaxed. The change in the work of separation is the guest's energy on the faces less that in its lowest form at the interface (Rice and Wang's measure), so a positive one strengthens it and a negative one embrittles it. This is ideal brittle parting, with no plasticity, and it matters only as far as the guest gathers there. r²SCAN relaxed 4 of the potential's forms on the faces. The two materials stay joined at the cell's second interface.", "lab_check": "This sort missed its lab check, of the sign of a guest's effect on adhesion. With the guest in the lowest form that counted on either face, r²SCAN (in some cases r²SCAN+rVV10) had the right sign in 12 of 13 cases where it lowers a measured adhesion, and in 6 of 11 where it raises one (3 of 11 before we found values on oxides' faces unsound, and stopped counting them). With the guest kept on the wire's face those were 9 of 13 and 9 of 11. Most of the measurements are loose, and a bare face can be far more reactive than a real one.", "doubts": ["Some of these results are doubtful; see the notes after them."], "with_the_guest_on_the_face_of_the_wire": {"form": "in place of Cu, 0.7 Å beyond the outermost plane of the face of Cu", "r²SCAN": {"site_without_the_guest": {"neighbours": "9 Cu at a mean 2.52 Å"}, "guest_off_that_site_A": 0.68, "guest_to_neighbours_A": {"Cu": [2.65, 2.65, 2.65, 2.65, 2.65, 2.66, 3.07, 3.08, 3.08]}, "largest_move_of_the_host_A": 0.07, "guest_Bader_charge_e": 0.33, "guest_Hirshfeld_moment_muB": 0.0, "change_in_work_function_eV": -0.11, "segregation_energy_eV": -1.23}, "PBEsol": {"guest_Hirshfeld_moment_muB": 0.0}, "RPBE": {"guest_Hirshfeld_moment_muB": 0.0}, "change_in_work_of_separation_eV_per_guest": {"r²SCAN": -1.11, "PBEsol": -1.12, "RPBE": -0.85}, "at_this_coverage": {"r²SCAN": {"J_m2": -0.25, "percent_of_the_clean_work": -8.1}}, "agreement": "The methods agree on the sign. In r²SCAN, PBEsol and RPBE it lowers the work of this parting, which isn't the easiest. They span 0.27 eV, or 24% of the largest."}, "with_the_guest_on_the_face_of_the_other_material": {"form": "added, 1.8 Å beyond the outermost plane of the face of SiC", "r²SCAN": {"guest_to_neighbours_A": {"C": [2.35, 2.35, 2.35], "Si": [2.84, 2.84, 2.84]}, "largest_move_of_the_host_A": 0.14, "guest_Bader_charge_e": 0.93, "guest_Hirshfeld_moment_muB": 0.19, "change_in_work_function_eV": -0.49, "segregation_energy_eV": -1.62}, "PBEsol": {"guest_Hirshfeld_moment_muB": 0.04}, "RPBE": {"guest_Hirshfeld_moment_muB": 0.07}, "change_in_work_of_separation_eV_per_guest": {"r²SCAN": -1.5, "PBEsol": -2.06, "RPBE": -1.48}, "at_this_coverage": {"r²SCAN": {"J_m2": -0.33, "percent_of_the_clean_work": -10.9}}, "agreement": "The methods agree on the sign. In r²SCAN, PBEsol and RPBE it lowers the work of separation of the interface. They span 0.58 eV, or 28% of the largest."}, "notes_on_the_results": {"doubts": ["In r²SCAN, PBEsol and RPBE, on the faces, the cell without the guest is magnetic, and the guest can change its moments."]}}, "structure": {"about": "The lowest form at the interface, relaxed in r²SCAN, in Å, from the guest outwards. The interface is normal to z.", "cell": [[8.849, 2.189, 0.0], [-6.32, 6.568, 0.0], [0.0, 0.0, 24.694]], "atoms": "In 0.00 0.00 0.00; C -0.01 0.00 2.15; Cu -1.33 0.76 -2.07; Cu 0.01 -1.53 -2.07; Cu 1.32 0.77 -2.07; Cu -2.63 -0.12 0.03; Cu 1.21 2.34 0.03; Cu 1.42 -2.22 0.03; Cu 2.64 0.13 0.03; Cu -1.43 2.22 0.03; Cu -1.20 -2.35 0.03; Si 1.70 -0.48 2.60; Si -0.45 1.72 2.60; Si -1.28 -1.24 2.60; Cu -2.49 -1.49 -2.01; Cu -0.05 2.90 -2.01; Cu 2.54 -1.41 -2.01; C 2.10 -2.18 1.96; C 0.82 2.92 1.96; C 2.94 0.74 1.96; C -2.95 -0.74 1.96; C -0.85 -2.93 1.96; C -2.13 2.19 1.96; Si 2.51 2.44 2.55; Si 0.84 -3.40 2.55; Si -3.38 0.96 2.55; Cu 1.26 -0.72 -4.10; Cu -0.01 1.46 -4.10; Cu -1.26 -0.73 -4.10; Cu 3.80 -2.11 0.11; Cu -3.80 0.74 -2.01; Cu 2.54 2.92 -2.01; Cu 1.26 -3.66 -2.01; Cu -3.80 2.14 0.13; Cu -2.59 2.96 -2.00; Cu -1.27 -3.72 -2.00; Cu 3.86 0.76 -2.00; C 1.69 -0.49 4.49; C -0.44 1.72 4.49; C -1.28 -1.23 4.49; Cu 2.55 1.46 -4.09; Cu -0.01 -2.95 -4.09; Cu -2.55 1.48 -4.09; Cu -5.09 0.04 0.13; Cu 5.12 -0.04 0.11; Si 4.62 0.24 2.57; Si 3.78 -2.68 2.57; Si 1.25 1.22 5.09; Si 0.41 -1.71 5.09; Si -1.70 0.49 5.09; C 5.05 -1.46 1.91; Cu 2.51 -2.90 -4.07; Cu 1.25 3.62 -4.07; Cu -3.77 -0.72 -4.07; Cu 3.80 -0.72 -4.06; Cu -1.28 3.65 -4.06; Cu -2.52 -2.93 -4.06; C -5.07 1.46 1.91; Cu 5.06 -1.46 -1.97; C 2.52 2.44 4.46; C 0.83 -3.41 4.46; C -3.39 0.97 4.46; Cu -0.01 0.00 -6.16; Si 3.36 -0.97 5.11; Si -0.86 3.41 5.11; Si -2.54 -2.44 5.11; C 3.78 -2.67 4.47; C 4.63 0.24 4.47; Cu 1.24 -2.19 -6.14; Cu 1.27 2.18 -6.14; Cu 6.25 -2.22 0.11; Cu 2.53 0.00 -6.14; Cu -1.27 -2.19 -6.14; Cu -2.53 0.01 -6.14; Cu -1.27 2.19 -6.14; Cu -6.27 2.20 0.12; Cu -5.06 1.46 -4.08; Si -3.80 2.67 5.09; Si -4.65 -0.24 5.09; C 1.25 1.22 6.99; C 0.41 -1.71 6.99; C -1.70 0.49 6.99; Si 6.73 -1.94 2.57; Cu 3.78 -2.18 -6.12; Cu -3.81 2.20 -6.13; Si -0.01 0.00 7.60; C 3.36 -0.98 7.00; C -0.85 3.41 7.00; C -2.55 -2.43 7.00; Cu -5.05 0.00 -6.13; Cu 5.06 0.00 -6.12; Si 2.93 0.72 7.61; Si 2.09 -2.20 7.61; Si 0.84 2.92 7.61; Si -0.86 -2.92 7.61; Si -2.12 2.19 7.61; Si -2.97 -0.73 7.61; C 6.72 -1.95 4.47; Cu 1.26 0.72 -8.21; Cu -0.02 -1.46 -8.21; Cu -1.27 0.74 -8.21; C -3.80 2.67 6.98; C -4.65 -0.24 6.98; Si -6.75 1.95 5.09; Cu 2.51 -1.46 -8.18; Cu 0.00 2.91 -8.19; Cu -2.54 -1.45 -8.19; Cu 1.24 -3.65 -8.18; Cu 2.53 2.91 -8.18; Cu 3.79 0.73 -8.18; Cu -3.80 0.75 -8.18; Cu -1.28 -3.66 -8.18; Cu -2.54 2.93 -8.18; Cu 6.31 -2.20 -6.12; Cu -6.33 2.18 -6.13; Si 5.04 -1.46 7.63; Si -5.07 1.46 7.61; C -0.01 0.00 9.51; Cu 5.05 -1.46 -8.17; C -6.75 1.95 6.98; C 2.93 0.72 9.51; C -0.86 -2.91 9.51; C -2.11 2.19 9.51; C 2.09 -2.21 9.51; C 0.84 2.92 9.51; C -2.98 -0.72 9.51; Si 1.67 -0.51 10.16; Si -0.42 1.71 10.16; Si -1.29 -1.20 10.16; Cu 1.24 -0.74 -10.28; Cu 0.00 1.45 -10.28; Cu -1.28 -0.71 -10.28; Cu 2.53 1.45 -10.25; Cu -0.03 -2.92 -10.25; Cu -2.54 1.48 -10.25; Si 2.53 2.42 10.18; Si 0.82 -3.41 10.18; Si -3.38 0.99 10.18; C 5.04 -1.46 9.51; C -5.07 1.46 9.51; Cu 3.77 -0.74 -10.21; Cu -1.26 3.65 -10.21; Cu -2.55 -2.91 -10.21; Cu 2.49 -2.93 -10.22; Cu 1.27 3.64 -10.23; Cu -3.80 -0.71 -10.22; Si 4.61 0.24 10.17; Si 3.78 -2.68 10.17; Cu -5.07 1.46 -10.23; Cu -0.01 0.00 12.20; Si 6.73 -1.94 10.17; Cu 2.49 -0.06 -12.32; Cu -1.22 2.20 -12.32; Cu -1.32 -2.14 -12.32; Cu 1.28 2.20 12.34; Cu 1.25 -2.22 12.34; Cu -2.57 0.02 12.34; Cu 3.80 -2.24 -12.23; Cu -3.78 2.16 -12.33; Cu 4.99 0.01 -12.23; Cu -5.11 -0.01 -12.33; Cu 6.34 -2.15 -12.23; Cu -6.32 2.22 -12.33"}, "run_times": ["relaxations with the learned potential PET-MAD, which propose the guest's sites, 3 runs (108 to 163 atoms): 137 to 470 s each on 16 vCPUs (AMD EPYC).", "r²SCAN relaxation, 12 runs (108 to 163 atoms): 95 to 521 s each on 8 vCPUs (AMD EPYC, Intel Xeon).", "r²SCAN single point, with a search for lower electronic states, in the DFT code, 3 runs (108 to 163 atoms): 354 to 511 s each on 16 vCPUs (AMD EPYC).", "PBEsol stresses of the perfect crystal, for its lattice, in the DFT code (1 atoms): 4 s on 16 vCPUs (AMD EPYC).", "PBEsol single point, with a search for lower electronic states, in the DFT code, 2 runs (108 atoms): 428 to 460 s each on 8 vCPUs (AMD EPYC).", "RPBE stresses of the perfect crystal, for its lattice, in the DFT code (1 atoms): 5 s on 16 vCPUs (AMD EPYC).", "RPBE single point, with a search for lower electronic states, in the DFT code, 2 runs (108 atoms): 426 to 636 s each on 8 vCPUs (AMD EPYC).", "r²SCAN single point, with a search for lower electronic states, in the DFT code, 8 runs (163 to 164 atoms): 41 to 105 s each on one H100.", "PBEsol single point, with a search for lower electronic states, in the DFT code, 3 runs (163 to 164 atoms): 24 to 80 s each on one H100.", "PBEsol single point, with a search for lower electronic states, in the DFT code (163 atoms): 325 s on 16 vCPUs (AMD EPYC).", "RPBE single point, with a search for lower electronic states, in the DFT code, 3 runs (163 to 164 atoms): 26 to 71 s each on one H100.", "RPBE single point, with a search for lower electronic states, in the DFT code (163 atoms): 305 s on 16 vCPUs (AMD EPYC).", "r²SCAN relaxation (163 atoms): 351 s on 16 vCPUs (AMD EPYC).", "r²SCAN relaxation, 5 runs (163 to 164 atoms): 21 to 68 s each on one H100.", "r²SCAN single point, with a search for lower electronic states, in the DFT code (163 atoms): 907 s on 32 vCPUs (AMD EPYC).", "PBEsol single point, with a search for lower electronic states, in the DFT code (163 atoms): 61 s on one H200.", "RPBE single point, with a search for lower electronic states, in the DFT code (163 atoms): 63 s on one H200."]}